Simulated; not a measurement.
{"reaction": "LaHCl2 → LaCl2 + H", "what": "Loss of H from dichlorohydridolanthanum as a radical, in the gas", "about": "Each species is calculated as one uncharged molecule in vacuum, in its lowest form found, whatever its form in a real solid, liquid or vapour. Molecules are chosen to fill series, and some have never been made.", "series": ["Loss of H from MHCl2 as a radical, in the gas", "Loss of X from LaCl2X as a radical, in the gas", "Loss of H from LaHZ2 as a radical, in the gas"], "method": {"program": "The DFT code, in Gaussian basis sets, with all electrons and scalar relativity (X2C).", "structures": "Shapes, conformers and spins were searched with the learned potential OrbMol-v2. The lowest few of each spin were then relaxed in PBE0-D3(BJ), which also gave the harmonic vibrations. That used x2c-TZVPPall on C and H, and the energies' basis on other atoms.", "energies": "Single points on those structures, each with a search for lower electronic states, in x2c-TZVPPall (quadruple zeta from K on) with added diffuse functions, and with no counterpoise correction. Open shells are unrestricted, and so is a singlet where that lowers it. Each species has the spin that is lowest in ωB97M-V, which is the main method. ωB97M(2) is a double hybrid. Its second-order term can fail badly for a partly filled d shell, above all in the first row.", "CCSD(T)": "On restricted Hartree–Fock orbitals, in x2c-TZVPPall, plus MP2's change on going to x2c-QZVPPall with added diffuse functions. Hf to Hg instead have cc-pwCVTZ-PP and cc-pwCVQZ-PP, with core potentials. The valence is correlated, with any shells just under it, and the rest is frozen. It isn't extrapolated to a complete basis.", "thermal_terms": "An ideal gas at 1 bar, of rigid rotors with PBE0-D3(BJ)'s unscaled harmonic vibrations. The entropy of modes under about 100 cm⁻¹ is damped by Grimme's formula. Only one conformer counts, so entropies and free energies of floppy molecules are rough. All the methods share these terms, and the spin–orbit shift.", "charges_and_bond_orders": "Intrinsic charges and spin populations come from the DFT code's own form of intrinsic atomic orbitals, and bond orders are Wiberg–Mayer indices in similar orbitals.", "spin_orbit_coupling": "Its shift is that of self-consistent two-component PBE0, in a triple-zeta basis with spin–orbit core potentials on heavy atoms. A light degenerate radical has its first-order lowering instead, and a free F, Cl or Br atom has its hydride's shift plus that lowering (an atom's from the DFT code's built-in PBE atom)."}, "check_against_measurements": "This reaction counts as unchecked, as the check had too few cases like it. On 30 measured transition metals' bond enthalpies (nearly all to F, Cl or methyl, and none of them to Zr or Hf), ωB97M-V is off by a mean of 18 kJ/mol (4.8%), and passes the marks that were set beforehand.", "check_of_the_search": "Of 139 random reactions that were searched again, with 2.5 times the effort and other random starts, 0 of 263 species and 2 of 32 saddles came out over 4 kJ/mol lower. The largest fall in a barrier was 41 kJ/mol (13%). The reaction enthalpies moved by a mean of 0.1 kJ/mol (0.04%). That leaves out 1 whose repeat hadn't ended.", "products_less_reactants": {"enthalpy_at_298_K_kJ_per_mol": {"ωB97M-V": 298.7, "PBE0-D3(BJ)": 277.7, "r²SCAN-D4": 280.9, "ωB97M(2)": 284.6, "CCSD(T)": 288.1}, "agreement": "The 5 values agree on its sign. They span 21 kJ/mol, or 7% of ωB97M-V's.", "its_parts_kJ_per_mol": {"ωB97M-V electronic energy": 306.6, "spin–orbit shift": 0.0, "PBE0-D3(BJ) zero-point energy": -11.5, "heating to 298 K": 3.6}, "PBE0-D3(BJ)_entropy_at_298_K_J_per_mol_K": 99, "ωB97M-V_Gibbs_energy_at_1_bar_kJ_per_mol": {"298 K": 269, "500 K": 249, "700 K": 228}, "D3(BJ)_dispersion's_part_of_PBE0's_value_kJ_per_mol": -0.7}, "the_broken_bond_in_PBE0-D3(BJ)": {"ligand": "H", "distances_Å": {"La–H": 2.079}, "bond_order": 0.86, "relaxed_force_constant_N_per_m": 109, "ligand's_intrinsic_charge_e": -0.34, "ligand's_Bader_charge_e": -0.62, "electronic_energy_to_part_the_unrelaxed_fragments_kJ_per_mol": 285, "their_relaxation_afterwards_kJ_per_mol": {"the rest": -1, "the ligand": 0}}, "ceilings_on_the_rate": {"method": "A rough ceiling, as no path was searched: the equilibrium constant, times the rate at which the two products would rejoin if every collision of hard spheres 5 Å across did so, and at most kT/h. A barrier to rejoining, a change of spin or the need to line up makes the real rate lower, perhaps by powers of ten. It's the forward rate alone, in the high-pressure limit, so a small molecule at a reactor's pressure can be far slower, and a surface far faster. The rates aren't checked against measurements, and an error of 10 kJ/mol changes one 8-fold at 300 °C. The methods share their entropies, whose error can be tenfold too, and isn't in the spread.", "200 °C": {"log10_of_the_rate_per_s": {"ωB97M-V": -17.2, "PBE0-D3(BJ)": -14.9, "r²SCAN-D4": -15.2, "ωB97M(2)": -15.6, "CCSD(T)": -16.0}, "spread_across_methods_in_powers_of_ten": 2.3, "in_ωB97M-V": {"set_by": "the products' parting", "ΔH_kJ_per_mol": 300, "log10_of_the_prefactor_of_exp(−ΔH/RT)_per_s": 15.9}}, "300 °C": {"log10_of_the_rate_per_s": {"ωB97M-V": -11.5, "PBE0-D3(BJ)": -9.5, "r²SCAN-D4": -9.8, "ωB97M(2)": -10.2, "CCSD(T)": -10.5}, "spread_across_methods_in_powers_of_ten": 1.9, "in_ωB97M-V": {"set_by": "the products' parting", "ΔH_kJ_per_mol": 300, "log10_of_the_prefactor_of_exp(−ΔH/RT)_per_s": 15.9}}, "400 °C": {"log10_of_the_rate_per_s": {"ωB97M-V": -7.4, "PBE0-D3(BJ)": -5.8, "r²SCAN-D4": -6.0, "ωB97M(2)": -6.3, "CCSD(T)": -6.6}, "spread_across_methods_in_powers_of_ten": 1.6, "in_ωB97M-V": {"set_by": "the products' parting", "ΔH_kJ_per_mol": 300, "log10_of_the_prefactor_of_exp(−ΔH/RT)_per_s": 15.8}}}, "species": [{"species": "LaHCl2", "name": "dichlorohydridolanthanum", "formula": "HCl2La", "spin": "singlet", "starts_relaxed": {"by the learned potential": 16, "by DFT, until clearly higher": 3}, "in_PBE0-D3(BJ)": {"bonds_to_the_centre": [{"ligand": "H", "count": 1, "distances_Å": {"La–H": 2.079}, "bond_order": 0.86, "relaxed_force_constant_N_per_m": 109, "ligand's_intrinsic_charge_e": -0.34}, {"ligand": "Cl", "count": 2, "distances_Å": {"La–Cl": 2.572}, "bond_order": 1.03, "relaxed_force_constant_N_per_m": 159, "ligand's_intrinsic_charge_e": -0.4}], "angles_degrees": {"Cl–La–Cl": [119], "Cl–La–H": [112]}, "centre's_charge_e": {"intrinsic": 1.14, "Bader": 2.03}, "dipole_moment_D": 4.15, "highest_filled_level_eV": -7.22, "orbital_gap_eV": 4.9, "zero_point_energy_kJ_per_mol": 15.7, "entropy_at_298_K_J_per_mol_K": 333, "strongest_harmonic_infrared_bands_[cm⁻¹,km/mol]": [[161, 203], [303, 34], [317, 56], [408, 270], [1386, 723]], "atoms_Å": "La 0.000 0.000 0.000; H 1.343 -1.174 -1.069; Cl 0.644 2.490 -0.028; Cl -0.666 -1.089 2.232"}}, {"species": "LaCl2", "name": "lanthanum dichloride", "formula": "Cl2La", "spin": "doublet", "⟨S²⟩_in_ωB97M-V": 0.751, "starts_relaxed": {"by the learned potential": 8, "by DFT, until clearly higher": 3}, "in_PBE0-D3(BJ)": {"bonds_to_the_centre": [{"ligand": "Cl", "count": 2, "distances_Å": {"La–Cl": 2.543}, "bond_order": 1.11, "relaxed_force_constant_N_per_m": 169, "ligand's_intrinsic_charge_e": -0.36}], "angles_degrees": {"Cl–La–Cl": [116]}, "centre's_charge_e": {"intrinsic": 0.72, "Bader": 1.41}, "centre's_intrinsic_spin_population": 1.02, "dipole_moment_D": 4.86, "highest_filled_level_eV": -4.35, "orbital_gap_eV": 2.19, "zero_point_energy_kJ_per_mol": 4.2, "entropy_at_298_K_J_per_mol_K": 317, "strongest_harmonic_infrared_bands_[cm⁻¹,km/mol]": [[323, 160]], "atoms_Å": "La 0.000 0.000 0.000; Cl -2.368 -0.686 0.623; Cl 1.252 -1.591 -1.539"}}, {"species": "H", "name": "hydrogen atom", "formula": "H", "smiles": "[H]", "spin": "doublet", "⟨S²⟩_in_ωB97M-V": 0.75}], "run_times": ["search over shapes, conformers and spins, with the learned potential OrbMol-v2, 2 runs (3 to 4 atoms): 9 to 11 s each on 4 vCPUs (AMD EPYC).", "PBE0-D3(BJ) relaxations and vibrations, in the DFT code, 3 runs (1 to 4 atoms): 4 to 355 s each on 4 vCPUs (AMD EPYC, Intel Xeon).", "single points in four functionals, with PBE0's charges and bond orders, in the DFT code, 3 runs (1 to 4 atoms): 7 to 116 s each on 4 vCPUs (AMD EPYC, Intel Xeon).", "PBE0 single points without and with spin–orbit coupling, in the DFT code, 3 runs (1 to 4 atoms): 3 to 23 s each on 4 vCPUs (AMD EPYC).", "CCSD(T) in a triple-zeta basis, and MP2 in a quadruple-zeta one, in the DFT code, 2 runs (3 to 4 atoms): 27 to 99 s each on 8 vCPUs (AMD EPYC).", "CCSD(T) in a triple-zeta basis, and MP2 in a quadruple-zeta one, in the DFT code (1 atoms): 2 s on 4 vCPUs (AMD EPYC).", "PBE0-D3(BJ) single points of the two unrelaxed fragments, in the DFT code (3 atoms): 17 s on 4 vCPUs (AMD EPYC)."]}